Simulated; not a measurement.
{"formula": "La3AlN", "space_group": "Pm-3m", "property": "optical response and colour of a metal", "method": {"name": "r²SCAN+rVV10", "program": "dft", "known_error": "In our tests on 21 metals, its reflectance near 633 nm missed the measured one by 4 percentage points in the median, but by 19 to 28 in copper, TiN and AuAl₂, and in an earlier test by 38 in VN."}, "notes": ["The spectrum is that of independent particles, without local fields or spin–orbit coupling. The free electrons' damping isn't calculated, but taken as 0.1 eV. The transitions between bands are smeared by 0.1 eV, and their lifetimes, which would smooth peaks and dips, are left out.", "A reflectance is a flat surface's at normal incidence, and the colour is that of its mirror reflection in daylight. They and ε are means over polarisations. The film is free-standing and has that mean ε, and the sunlight is AM1.5G. The sphere is far smaller than the wavelength, and a value for a range is a mean over photon energy. The dip is the lowest clear local minimum from 390 to 750 nm, and its place is only rough.", "r²SCAN+rVV10 misplaces the f levels of La, so the transitions from or to them are unreliable.", "The lowest plasmon is taken as the first energy at which ε₁ rises through zero with an ε₂ under 2, or under 5 if that zero is sharp. The strongest peak of energy loss can lie far higher. Over 8 eV ε₁ often grazes zero, so the plasmon can be many eV wide, and another zero could have counted. Its energy hasn't been tested against measurement."], "structure": {"cell": {"a": 5.082}, "sites": [["La", "3c", 0, 0.5, 0.5], ["Al", "1a", 0, 0, 0], ["N", "1b", 0.5, 0.5, 0.5]], "relaxed_in": "r²SCAN+rVV10", "starting_structure": "a calculated one from the Materials Project"}, "values": {"unscreened_plasma_energy_of_free_electrons_eV": 3.37, "lowest_plasmon_eV": 11.43, "interband_onset_eV": null, "reflectance_percent": {"450 nm": 54, "550 nm": 52, "633 nm": 63, "650 nm": 63}, "permittivity_at_633_nm": {"ε1": -8.5, "ε2": 18}, "dip_in_reflectance": {"wavelength_nm": 520, "reflectance_percent": 49}, "interband_ε2": {"0.5 eV": 3.2, "0.75 eV": 16, "1 eV": 22, "1.25 eV": 24, "1.5 eV": 40, "2 eV": 16, "3 eV": 7.3, "5 eV": 8.2}, "plasmonic_quality_−ε1/ε2_at_633_nm": 0.47, "colour_CIELAB": {"L*": 79, "a*": 7, "b*": 1, "C*": 8}, "sunlight_absorbed_by_an_opaque_piece_percent": 45, "daylight_through_a_10_nm_film_percent": 32, "absorption_of_a_small_sphere_in_water_um2_per_um3": {"400 to 700 nm": 23, "700 to 1350 nm": 3.8}, "mean_interband_ε2_from_800_to_2500_nm": 22}, "ground_state": {"method": "r²SCAN+rVV10", "program": "dft", "energy_above_hull_meV_per_atom": 0, "magnetic_order": "none"}, "notes_on_the_results": {"notes": ["The mean ε₁ first rises through zero at 0.58 eV, but with an ε₂ of 12 that is too damped to count as a plasmon. The lowest zero that is sharp, or has little loss, is the plasmon at 11.43 eV.", "Up to 8 eV, the mean ε₂ of the transitions between bands has local peaks of 40 at 1.5 eV and 9.1 at 4.8 eV. It is already over 1 at 0.3 eV, the lowest energy that is looked at, so no onset is given. A clear window, in which it stays under 1 just above the plasmon, is looked for only where the plasmon lies under 5 eV.", "Between 0.5 and 5 eV, a small sphere of it in water absorbs with its most prominent peak at 3.64 eV, where its cross-section for each volume is 55 μm² per μm³ and ε is −0.63 + 5.5i. The sphere's plasmon needs ε₁ near −3.5 and a small ε₂."]}, "run_times": {"this_property": ["r²SCAN+rVV10 single point with independent-particle optics (5 atoms, 500 k-points, 73 empty bands): 3.2 min on 4 vCPUs (AMD EPYC)."]}}